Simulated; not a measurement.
{"formula": "NaOH", "space_group": "Cmcm", "property": "band gap", "method": {"name": "HSE06, without phonons or spin–orbit coupling, but for the values that name the coupling", "program": "dft"}, "notes": ["The remaining notes are on the crystal's structure and ground state.", "A real form can lie above another if it is made at high pressure or temperature. DFT can also misrank two forms, as r²SCAN puts rutile above anatase, and hcp Co above bcc."], "structure": {"cell": {"a": 3.368, "b": 10.839, "c": 3.357}, "sites": [["Na", "4c", 0, 0.1597, 0.25], ["O", "4c", 0, 0.3697, 0.25], ["H", "4c", 0, 0.4585, 0.25]], "relaxed_in": "r²SCAN+rVV10", "starting_structure": "a calculated one from the Materials Project"}, "values": {"band_gap_eV": 4.92, "gap_type": "direct", "valence_top_at": "Γ", "conduction_bottom_at": "Γ", "least_direct_gap_eV": 4.92, "band_gap_with_spin_orbit_eV": 4.92}, "ground_state": {"method": "r²SCAN+rVV10", "program": "dft", "energy_above_hull_meV_per_atom": 12, "band_gap_eV": 3.72, "magnetic_order": "none"}, "notes_on_the_results": {"notes": ["Spin–orbit coupling doesn't change the gap in r²SCAN on this structure, and so is taken not to change HSE06's.", "The remaining notes are on the crystal's structure and ground state.", "The crystal lies 12 meV per atom above another structure of this formula, one from the Materials Project in space group Pbcm."], "on_the_method": {"known_error": "In our tests on crystals other than halides to which it gave 4 to 6 eV, HSE06 missed 14 measured band gaps by 0.4 eV on average, nearly always too narrow, and 28 edges of absorption by as much, either way."}}, "run_times": {"this_property": ["HSE06 single point with band energies (6 atoms, 100 k-points, bands at 3 k-points): 6 s on 16 vCPUs (AMD EPYC).", "r²SCAN single point, 2 runs (6 atoms): 5 s (189 k-points) and 6 s (648 k-points) on 4 vCPUs (AMD EPYC).", "r²SCAN single point with band energies, 2 runs (6 atoms, 189 k-points): 4 s (bands at 4 k-points) and 6 s (bands at 168 k-points) on 4 vCPUs (AMD EPYC).", "r²SCAN+SOC single point with band energies (6 atoms, 189 k-points, with a search for the band edges over many further k-points): 5 s on 16 vCPUs (AMD EPYC).", "Together these used 4.3 vCPU-minutes.", "Of these, the runs added for a study of the band edges with spin–orbit coupling (methods run: r²SCAN, r²SCAN+SOC) used 2.7 vCPU-minutes.", "A calculation may also rest on runs that weren't added for it."]}}